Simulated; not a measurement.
{"series": "Core levels of the products of the adsorption of SiCl2 on hydroxylated crystalline oxides", "what_changes": "the oxide", "about": "These values are gathered from the members' own records, and the series may have further members that aren't given here. A pair of members is compared in the methods that have both. The methods disagree on it if two put it in opposite orders, each by more than any stated margin, and it's otherwise too close to tell if one is within that margin. Signs are counted likewise. A percentage is null where the mean size is within the margin. Agreement between methods doesn't show that they're right.", "quantities": [{"quantity": "Si 2p3/2 binding energy from the clean face's vacuum level, in eV", "methods_and_checks": ["Plane-wave PAW DFT in VASP 6.6.1, as the difference of total energies with and without a core hole, corrected on a surface for the hole's periodic images. Each functional takes the same structure, which r²SCAN+rVV10 in our DFT code relaxed, mostly from a learned potential's proposal. Each element's binding energies are tied to one measured line, so the functionals' agreement on their size shows little, and it's their changes between members that test them. The runs have a frozen core, and on our test molecules r²SCAN's 2p shifts of Al, Si, P and S were on average 6 to 7% larger than all-electron PySCF's, by up to 0.6 eV, and some metals' were off by as large a share or more. A small shift whose initial- and final-state parts nearly cancel can be off by a larger one. A member with unlike atoms of an element gives the sort that its note names. Unless the quantity names an element, that atom can be of another element from one member to the next, as the one that binds comes first. Outside metals each face has its own zero, its vacuum level, so a change of binding energy between faces includes that of their potentials, and spectra wouldn't show it as it stands. Members can differ in their site and coverage, and their own records have the known errors."], "members": [{"member": "α-cristobalite SiO₂(101) with 4.9 single silanols per nm²", "note": "2p3/2 of Si in Cl2Si, bonded to 2 Cl, and to O and Si of the surface; its sort is unchecked against measurements", "r²SCAN": 108.13, "HSE06": 108.25, "PBEsol": 108.01}, {"member": "hydroxylated monoclinic HfO₂(-111), with 2.3 terminal OH and 2.3 bridging OH per nm²", "note": "2p3/2 of Si in ClSi, bonded to Cl, and to 2 O of the surface; its sort is unchecked against measurements", "r²SCAN": 106.65, "HSE06": 106.79, "PBEsol": 106.61}], "agreement": {"margin": 0.1, "all methods": {"on_each_member's_sign": {"agree": 2, "disagree": 0}, "on_each_pair's_order": {"agree": 1, "disagree": 0}}, "HSE06 against r²SCAN": {"on_each_member's_sign": {"agree": 2, "disagree": 0}, "on_each_pair's_order": {"agree": 1, "disagree": 0}, "mean_difference": 0.13, "mean_absolute_difference_as_percent_of_the_mean_size": 0.1, "mean_absolute_difference_in_changes_between_members_as_percent_of_their_mean_size": 1.4}, "PBEsol against r²SCAN": {"on_each_member's_sign": {"agree": 2, "disagree": 0}, "on_each_pair's_order": {"agree": 1, "disagree": 0}, "mean_difference": -0.08, "mean_absolute_difference_as_percent_of_the_mean_size": 0.1, "mean_absolute_difference_in_changes_between_members_as_percent_of_their_mean_size": 5.4}}}, {"quantity": "shift from free SiCl2's Si bonded to 2 Cl, in eV", "methods_and_checks": ["Plane-wave PAW DFT in VASP 6.6.1, as the difference of total energies with and without a core hole, corrected on a surface for the hole's periodic images. Each functional takes the same structure, which r²SCAN+rVV10 in our DFT code relaxed, mostly from a learned potential's proposal. Each element's binding energies are tied to one measured line, so the functionals' agreement on their size shows little, and it's their changes between members that test them. The runs have a frozen core, and on our test molecules r²SCAN's 2p shifts of Al, Si, P and S were on average 6 to 7% larger than all-electron PySCF's, by up to 0.6 eV, and some metals' were off by as large a share or more. A small shift whose initial- and final-state parts nearly cancel can be off by a larger one. A member with unlike atoms of an element gives the sort that its note names. Unless the quantity names an element, that atom can be of another element from one member to the next, as the one that binds comes first. Outside metals each face has its own zero, its vacuum level, so a change of binding energy between faces includes that of their potentials, and spectra wouldn't show it as it stands. Members can differ in their site and coverage, and their own records have the known errors."], "members": [{"member": "α-cristobalite SiO₂(101) with 4.9 single silanols per nm²", "note": "2p3/2 of Si in Cl2Si, bonded to 2 Cl, and to O and Si of the surface; counted from free SiCl2's Si bonded to 2 Cl; its sort is unchecked against measurements", "r²SCAN": -1.09, "HSE06": -1.18, "PBEsol": -1.22}, {"member": "hydroxylated monoclinic HfO₂(-111), with 2.3 terminal OH and 2.3 bridging OH per nm²", "note": "2p3/2 of Si in ClSi, bonded to Cl, and to 2 O of the surface; counted from free SiCl2's Si bonded to 2 Cl; its sort is unchecked against measurements", "r²SCAN": -2.57, "HSE06": -2.64, "PBEsol": -2.62}], "agreement": {"margin": 0.1, "all methods": {"on_each_member's_sign": {"agree": 2, "disagree": 0}, "on_each_pair's_order": {"agree": 1, "disagree": 0}}, "HSE06 against r²SCAN": {"on_each_member's_sign": {"agree": 2, "disagree": 0}, "on_each_pair's_order": {"agree": 1, "disagree": 0}, "mean_difference": -0.08, "mean_absolute_difference_as_percent_of_the_mean_size": 4.4, "mean_absolute_difference_in_changes_between_members_as_percent_of_their_mean_size": 1.4}, "PBEsol against r²SCAN": {"on_each_member's_sign": {"agree": 2, "disagree": 0}, "on_each_pair's_order": {"agree": 1, "disagree": 0}, "mean_difference": -0.09, "mean_absolute_difference_as_percent_of_the_mean_size": 4.9, "mean_absolute_difference_in_changes_between_members_as_percent_of_their_mean_size": 5.4}}}, {"quantity": "Cl 2p3/2 binding energy from the clean face's vacuum level, in eV", "methods_and_checks": ["Plane-wave PAW DFT in VASP 6.6.1, as the difference of total energies with and without a core hole, corrected on a surface for the hole's periodic images. Each functional takes the same structure, which r²SCAN+rVV10 in our DFT code relaxed, mostly from a learned potential's proposal. Each element's binding energies are tied to one measured line, so the functionals' agreement on their size shows little, and it's their changes between members that test them. The runs have a frozen core, and on our test molecules r²SCAN's 2p shifts of Al, Si, P and S were on average 6 to 7% larger than all-electron PySCF's, by up to 0.6 eV, and some metals' were off by as large a share or more. A small shift whose initial- and final-state parts nearly cancel can be off by a larger one. A member with unlike atoms of an element gives the sort that its note names. Unless the quantity names an element, that atom can be of another element from one member to the next, as the one that binds comes first. Outside metals each face has its own zero, its vacuum level, so a change of binding energy between faces includes that of their potentials, and spectra wouldn't show it as it stands. Members can differ in their site and coverage, and their own records have the known errors."], "members": [{"member": "α-cristobalite SiO₂(101) with 4.9 single silanols per nm²", "note": "2p3/2 of Cl in Cl2Si, bonded to Si; its sort is unchecked against measurements", "r²SCAN": 205.56, "HSE06": 205.57, "PBEsol": 205.52}, {"member": "hydroxylated monoclinic HfO₂(-111), with 2.3 terminal OH and 2.3 bridging OH per nm²", "note": "2p3/2 of Cl, bonded to Hf of the surface; its sort is unchecked against measurements", "r²SCAN": 202.86, "HSE06": 202.85, "PBEsol": 202.94}], "agreement": {"margin": 0.1, "all methods": {"on_each_member's_sign": {"agree": 2, "disagree": 0}, "on_each_pair's_order": {"agree": 1, "disagree": 0}}, "HSE06 against r²SCAN": {"on_each_member's_sign": {"agree": 2, "disagree": 0}, "on_each_pair's_order": {"agree": 1, "disagree": 0}, "mean_difference": 0.0, "mean_absolute_difference_as_percent_of_the_mean_size": 0.0, "mean_absolute_difference_in_changes_between_members_as_percent_of_their_mean_size": 0.7}, "PBEsol against r²SCAN": {"on_each_member's_sign": {"agree": 2, "disagree": 0}, "on_each_pair's_order": {"agree": 1, "disagree": 0}, "mean_difference": 0.02, "mean_absolute_difference_as_percent_of_the_mean_size": 0.0, "mean_absolute_difference_in_changes_between_members_as_percent_of_their_mean_size": 4.4}}}, {"quantity": "shift from free SiCl2's Cl bonded to Si, in eV", "methods_and_checks": ["Plane-wave PAW DFT in VASP 6.6.1, as the difference of total energies with and without a core hole, corrected on a surface for the hole's periodic images. Each functional takes the same structure, which r²SCAN+rVV10 in our DFT code relaxed, mostly from a learned potential's proposal. Each element's binding energies are tied to one measured line, so the functionals' agreement on their size shows little, and it's their changes between members that test them. The runs have a frozen core, and on our test molecules r²SCAN's 2p shifts of Al, Si, P and S were on average 6 to 7% larger than all-electron PySCF's, by up to 0.6 eV, and some metals' were off by as large a share or more. A small shift whose initial- and final-state parts nearly cancel can be off by a larger one. A member with unlike atoms of an element gives the sort that its note names. Unless the quantity names an element, that atom can be of another element from one member to the next, as the one that binds comes first. Outside metals each face has its own zero, its vacuum level, so a change of binding energy between faces includes that of their potentials, and spectra wouldn't show it as it stands. Members can differ in their site and coverage, and their own records have the known errors."], "members": [{"member": "α-cristobalite SiO₂(101) with 4.9 single silanols per nm²", "note": "2p3/2 of Cl in Cl2Si, bonded to Si; counted from free SiCl2's Cl bonded to Si; its sort is unchecked against measurements", "r²SCAN": -0.57, "HSE06": -0.52, "PBEsol": -0.63}, {"member": "hydroxylated monoclinic HfO₂(-111), with 2.3 terminal OH and 2.3 bridging OH per nm²", "note": "2p3/2 of Cl, bonded to Hf of the surface; counted from free SiCl2's Cl bonded to Si; its sort is unchecked against measurements", "r²SCAN": -3.27, "HSE06": -3.25, "PBEsol": -3.2}], "agreement": {"margin": 0.1, "all methods": {"on_each_member's_sign": {"agree": 2, "disagree": 0}, "on_each_pair's_order": {"agree": 1, "disagree": 0}}, "HSE06 against r²SCAN": {"on_each_member's_sign": {"agree": 2, "disagree": 0}, "on_each_pair's_order": {"agree": 1, "disagree": 0}, "mean_difference": 0.035, "mean_absolute_difference_as_percent_of_the_mean_size": 1.8, "mean_absolute_difference_in_changes_between_members_as_percent_of_their_mean_size": 1.1}, "PBEsol against r²SCAN": {"on_each_member's_sign": {"agree": 2, "disagree": 0}, "on_each_pair's_order": {"agree": 1, "disagree": 0}, "mean_difference": 0.005, "mean_absolute_difference_as_percent_of_the_mean_size": 3.4, "mean_absolute_difference_in_changes_between_members_as_percent_of_their_mean_size": 4.8}}}, {"quantity": "shift from the substrate's own line, of a surface atom that the species has changed, in eV", "methods_and_checks": ["Plane-wave PAW DFT in VASP 6.6.1, as the difference of total energies with and without a core hole, corrected on a surface for the hole's periodic images. Each functional takes the same structure, which r²SCAN+rVV10 in our DFT code relaxed, mostly from a learned potential's proposal. Each element's binding energies are tied to one measured line, so the functionals' agreement on their size shows little, and it's their changes between members that test them. The runs have a frozen core, and on our test molecules r²SCAN's 2p shifts of Al, Si, P and S were on average 6 to 7% larger than all-electron PySCF's, by up to 0.6 eV, and some metals' were off by as large a share or more. A small shift whose initial- and final-state parts nearly cancel can be off by a larger one. A member with unlike atoms of an element gives the sort that its note names. Unless the quantity names an element, that atom can be of another element from one member to the next, as the one that binds comes first. Outside metals each face has its own zero, its vacuum level, so a change of binding energy between faces includes that of their potentials, and spectra wouldn't show it as it stands. Members can differ in their site and coverage, and their own records have the known errors."], "members": [{"member": "α-cristobalite SiO₂(101) with 4.9 single silanols per nm²", "note": "2p3/2 of surface Si bonded to 3 O, and to Si of the species; its sort is unchecked against measurements", "r²SCAN": -0.76, "HSE06": -0.71, "PBEsol": -0.67}, {"member": "hydroxylated monoclinic HfO₂(-111), with 2.3 terminal OH and 2.3 bridging OH per nm²", "note": "4f7/2 of surface Hf bonded to 6 O, and to Cl of the species; its sort is unchecked against measurements", "r²SCAN": 0.09, "HSE06": 0.09, "PBEsol": 0.09}], "agreement": {"margin": 0.1, "all methods": {"on_each_member's_sign": {"agree": 1, "disagree": 0, "too_close_to_tell": 1}, "on_each_pair's_order": {"agree": 1, "disagree": 0}}, "HSE06 against r²SCAN": {"on_each_member's_sign": {"agree": 1, "disagree": 0, "too_close_to_tell": 1}, "on_each_pair's_order": {"agree": 1, "disagree": 0}, "mean_difference": 0.025, "mean_absolute_difference_as_percent_of_the_mean_size": 5.9, "mean_absolute_difference_in_changes_between_members_as_percent_of_their_mean_size": 5.9}, "PBEsol against r²SCAN": {"on_each_member's_sign": {"agree": 1, "disagree": 0, "too_close_to_tell": 1}, "on_each_pair's_order": {"agree": 1, "disagree": 0}, "mean_difference": 0.045, "mean_absolute_difference_as_percent_of_the_mean_size": 10.6, "mean_absolute_difference_in_changes_between_members_as_percent_of_their_mean_size": 10.6}}}]}